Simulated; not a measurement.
{"formula": "Ta4W3Al", "space_group": "Pmmm", "property": "relaxed structure and formation energy", "method": {"name": "r²SCAN", "program": "dft", "known_error": "On alloys and other crystals with few anions or none in our tests, it missed measured formation enthalpies by 0.05 eV per atom and volumes by 1.5% on average. Its competing phases and elements may have used any of our builds. Put on one zero, their energies agreed within 0.13 meV per atom in nine of ten, but about one magnetic run in fifty ended in another state."}, "notes": ["A learned potential took the relaxation's first steps, and DFT finished it. No distortion of lower symmetry was looked for, except any that an order of spins or orbitals brings, so the crystal may be unstable against one.", "The values with spin–orbit coupling rest on a further run, with no atom moved. All the others leave it out.", "The hull is built from a list of measured and predicted phases of these elements, in the same method. Most of those were relaxed by a learned potential and then loosely by DFT, which in a few left the potential's cell as it was.", "In our tests the cohesive energies of 22 transition metals missed by 0.4 eV per atom on average, and a compound carries its elements' errors in proportion.", "The states at the Fermi level are averaged over about 0.1 eV.", "A label such as Ta1 counts that element's sites, in the structure's order.", "The formation energy is relative to bcc Ta, bcc W and fcc Al.", "Our list of phases has no other structure of this formula, so none was compared."], "values": {"formation_energy_eV_per_atom": -0.142, "energy_above_hull_meV_per_atom": 44, "cohesive_energy_eV_per_atom": 7.56, "band_gap_eV": 0.0, "states_at_fermi_level_per_eV_per_atom": 0.49, "unenhanced_sommerfeld_coefficient_mJ_per_K2_per_mol_of_atoms": 1.17, "density_g_per_cm3": 16.09, "volume_Å3_per_atom": 16.8, "magnetic_order": "none", "formation_energy_with_spin_orbit_eV_per_atom": -0.145, "band_gap_with_spin_orbit_eV": 0.0, "states_at_fermi_level_with_spin_orbit_per_eV_per_atom": 0.5, "dimensions_of_bonding": 3, "is_polar": false, "nearest_neighbours_Å": {"Ta–W": 2.75, "Ta–Al": 2.79}, "neighbours": {"Ta1": "8 W (4 at 2.79 and 4 at 2.86 Å) and 6 Ta (4 at 3.18 and 2 at 3.28 Å)", "Ta2": "4 W at 2.75 Å, 4 Al at 2.79 Å and 6 Ta (4 at 3.22 and 2 at 3.28 Å)", "Ta3": "6 W (2 at 2.78 and 4 at 2.79 Å), 2 Al at 2.83 Å and 6 Ta (2 at 3.18, 2 at 3.22 and 2 at 3.28 Å)", "W1": "8 Ta (4 at 2.78 and 4 at 2.79 Å) and 6 W (4 at 3.25 and 2 at 3.28 Å)", "W2": "8 Ta (2 at 2.75, 4 at 2.79 and 2 at 2.86 Å), 2 Al at 3.15 Å and 4 W (2 at 3.25 and 2 at 3.28 Å)", "Al": "8 Ta (4 at 2.79 and 4 at 2.83 Å), 4 W at 3.15 Å and 2 Al at 3.28 Å"}, "lowest_mixture_of_other_formulas": [{"formula": "Ta2W3", "space_group": "I4/mmm", "share_of_atoms": 0.625, "formation_energy_eV_per_atom": -0.117, "structure_is_from": "our own calculations"}, {"formula": "Ta2Al", "space_group": "P4_2/mnm", "share_of_atoms": 0.375, "formation_energy_eV_per_atom": -0.302, "structure_is_from": "the Materials Project"}], "energy_above_that_mixture_meV_per_atom": 44}, "structure": {"cell": {"a": 3.28, "b": 4.503, "c": 9.102}, "sites": [["Ta", "1a", 0, 0, 0], ["Ta", "1c", 0, 0, 0.5], ["Ta", "2r", 0, 0.5, 0.2468], ["W", "1f", 0.5, 0.5, 0], ["W", "2s", 0.5, 0, 0.258], ["Al", "1h", 0.5, 0.5, 0.5]], "relaxed_in": "r²SCAN", "before_relaxation": {"source": "a calculated one from the Alexandria database", "space_group": "Pmmm", "cell": {"a": 3.296, "b": 4.528, "c": 9.13}, "sites": [["Ta", "1a", 0, 0, 0], ["Ta", "1c", 0, 0, 0.5], ["Ta", "2r", 0, 0.5, 0.2472], ["W", "1f", 0.5, 0.5, 0], ["W", "2s", 0.5, 0, 0.2573], ["Al", "1h", 0.5, 0.5, 0.5]]}}, "notes_on_the_results": {"notes": ["No lower state came from starting with parallel or opposed spins."]}, "run_times": {"relaxation_and_ground_state": ["The learned potential PET-MAD, first guess at the structure, which DFT may not use (8 atoms): 16 s on 4 vCPUs (AMD EPYC).", "r²SCAN single point, 10 runs (8 atoms): from 10 s (240 k-points, light settings) to 25 s (240 k-points, spin-polarised, light settings) on 4 vCPUs (AMD EPYC), summing to 2.6 min.", "r²SCAN single point, 4 runs (16 atoms, spin-polarised, light settings): from 9 s (120 k-points) to 16 s (112 k-points) on 16 vCPUs (AMD EPYC), summing to 46 s.", "r²SCAN relaxation, 2 runs (8 atoms): 9 s (288 k-points, 7 steps) and 13 s (640 k-points, 5 steps) on 16 vCPUs (AMD EPYC).", "r²SCAN single point with band energies (8 atoms, 324 k-points, bands at 269 k-points): 8 s on 16 vCPUs (AMD EPYC).", "r²SCAN single point with density of states (8 atoms, 180 k-points, 1,440-point k-mesh for the density of states): 11 s on 16 vCPUs (AMD EPYC).", "r²SCAN+SOC single point with density of states (8 atoms, 180 k-points, 1,440-point k-mesh for the density of states): 25 s on 16 vCPUs (AMD EPYC).", "Together these used 41 vCPU-minutes."]}}